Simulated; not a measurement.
{"formula": "NbAu2", "space_group": "P6/mmm", "property": "relaxed structure and ground state", "method": {"name": "r²SCAN-L", "program": "VASP 6.6.1", "in_general": "The crystal is relaxed with density functional theory in VASP, a plane-wave PAW code, using r²SCAN-L, a meta-GGA functional that takes the density's Laplacian in place of the orbitals' kinetic energy, with spin. DFT starts from a learned potential's guess (PET-MAD or PET-OMat) where that lies near the starting structure, and from the starting structure too where the guess goes far. A few collinear magnetic orders are tried wherever a moment survives, and the relaxation keeps the starting symmetry unless such an order lowers it. All this is at 0 K, for perfectly ordered crystals, without zero-point energy, spin–orbit coupling, a Hubbard U or long-range dispersion forces. VASP gives the energies, forces and stresses, and our own optimiser moves the atoms and the cell, with the stress corrected for the finite cutoff. With moments it converges badly in VASP at these settings. In our tests on 16 small magnets a tenth of its runs failed, and only four crystals had a result after four or more hours on 16 CPUs. Four elements that it doesn't take here converged in it to energies that seem too low by over 0.1 eV per atom, and a compound could do the same.", "caveats": ["In our tests this functional took one or more elements, which it isn't run on, to energies that seem too low by over 0.1 eV per atom. A compound could do the same."]}, "structure": {"cell": {"a": 4.696, "c": 2.76}, "sites": [["Nb", "1a", 0, 0, 0], ["Au", "2d", "1/3", "2/3", 0.5]], "relaxed_in": "r²SCAN-L", "starting_structure": "a measured one from the Crystallography Open Database", "before_relaxation": {"space_group": "P6/mmm", "cell": {"a": 4.61, "c": 2.72}, "sites": [["Nb", "1a", 0, 0, 0], ["Au", "2d", "1/3", "2/3", 0.5]]}}, "values": {"volume_Å3_per_atom": 17.57, "density_g_per_cm3": 15.34, "formation_energy_eV_per_atom": -0.089, "band_gap_eV": 0.0, "magnetic_order": "none"}, "measured": ["Measured at an unlisted temperature: a = 4.610 Å and c = 2.720 Å (Naturwissenschaften 47, 512, 1960; COD 1510446). The relaxed volume is 5.3% larger."], "notes_on_the_results": {"notes": ["Relaxed NbAu₂: space group P6/mmm, 3 atoms in the primitive cell, 17.57 Å³ per atom, 15.34 g/cm³", "Neighbours: Nb has 2 Nb at 2.76 Å (180° apart) and 12 Au at 3.04 Å. Au has 5 Au (3 at 2.71 and 2 at 2.76 Å) and 6 Nb at 3.04 Å.", "Formation energy: −0.089 eV per atom, from bcc Nb (space group Im-3m) and fcc Au (space group Fm-3m).", "Magnetism: no moments. No lower state came from starting with parallel spins.", "Band gap (r²SCAN-L): none, so it is a metal. The density of states at the Fermi level, averaged over about 0.1 eV, is 0.29 per eV per atom."]}, "run_times": {"this_calculation": ["VASP, r²SCAN-L single point, 3 runs (3 atoms, light settings): from 65 s (588 k-points) to 1.9 min (588 k-points, spin-polarised) on 4 vCPUs (AMD EPYC), summing to 4.1 min.", "The learned potential PET-OMat, finite-difference Hessian to precondition DFT's relaxation, 2 runs (3 atoms): 8 to 10 s each on 4 vCPUs (AMD EPYC).", "VASP, r²SCAN-L relaxation (3 atoms, 539 k-points, 4 steps): 2.8 min on 4 vCPUs (AMD EPYC).", "VASP, r²SCAN-L relaxation (3 atoms, 2,736 k-points, 3 steps): 3.9 min on 16 vCPUs (AMD EPYC).", "VASP, r²SCAN-L single point with band energies (3 atoms, 1,134 k-points, bands at 184 k-points): 1.9 min on 4 vCPUs (AMD EPYC).", "Together these used 99 vCPU-minutes."]}}